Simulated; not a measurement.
{"formula": "CoSe2", "space_group": "Pa-3", "property": "thermal expansion", "method": {"name": "the quasi-harmonic approximation to first order (Grüneisen's relation), by finite displacements in r²SCAN", "program": "The DFT code for the forces and stresses, with our own scripts for the phonons and their sums", "known_error": "In our test of r²SCAN on 24 metals, mostly elements, the mean coefficient near 300 K was typically 10% from the measured one, and nine in ten were within 27%."}, "notes": ["The phonons are frozen waves at one special wavevector, in a supercell of 24 atoms, with the crystal pulled and pushed by up to 0.8%.", "The modes and the stiffness are kept as at 0 K, so above 300 K a real crystal's coefficient usually rises further than these do.", "The full quasi-harmonic approximation, which lets the crystal soften as it swells, is no surer than the first order. Here the full approximation takes each frequency as a straight line in the strain. In our test on seven cubic crystals, a fifth to a third of its rise over the first-order value came from that simplification.", "In our test, a finer set of wavevectors typically moved the Grüneisen parameter of a group of modes by under 0.1, but by up to 0.4, and its mean frequency by up to 6%.", "The listed modes are at the volume of 0 K, and their Grüneisen parameters are for pressure from all sides. A single mode's is less sure than a group's, above all at a low frequency.", "Left out are defects, melting and other changes of phase, and any anharmonicity beyond the modes' shift with strain.", "The spins are held in their order of 0 K at every temperature, so the change of volume as that order is lost, as in Invar, is left out too, as is their heat capacity.", "In our test of r²SCAN on magnetic metals, the mean coefficient was 1% too high for Fe, 18% too high for Co, 19% too low for Ni (against values from memory), and 2.4 times the measured one for Cr, which is near its Néel point.", "A mean coefficient is over the directions, and at one temperature unless a range is named. The bulk moduli are Reuss's bound. Those at 0 and 300 K are the static lattice's at those temperatures' volumes, so they have only the softening that comes from swelling. The modes are grouped by frequency, and their Grüneisen parameters are weighted by heat capacity. Those, the thermal pressures and any compliances are at the volume of 0 K with zero-point motion, and the mean coefficient is the thermal pressure over three times the modulus there.", "The remaining notes are on the crystal's structure and ground state.", "A real form can lie above another if it is made at high pressure or temperature. DFT can also misrank two forms, as r²SCAN puts rutile above anatase, and hcp Co above bcc.", "Without a U, r²SCAN can turn an insulating sulfide or selenide with moments into a metal, as r²SCAN did GaV₄S₈ in our tests, though most such metals had no gap in HSE06 either.", "r²SCAN can give a metal moments that are too large, or that the real one lacks, and can choose the wrong order."], "caution": "The crystal's structure or ground state is in some doubt; see the notes after the results.", "values": {"mean_linear_expansion_at_300_K_1e-6_per_K": 12.8, "mean_linear_expansion_by_temperature_1e-6_per_K": {"100 K": 8.2, "200 K": 11.9, "300 K": 12.8, "400 K": 13.1, "500 K": 13.2, "700 K": 13.4, "1000 K": 13.4, "1300 K": 13.3}, "mean_linear_expansion_from_300_to_1000_K_1e-6_per_K": 13.3, "fully_quasi_harmonic_expansion_at_300_K_1e-6_per_K": 13.6, "electrons_part_of_expansion_1e-6_per_K": -0.1, "mean_gruneisen_parameter_at_300_K": 1.49, "mean_frequency_by_third_of_the_modes_cm-1": {"lowest": 123, "middle": 176, "highest": 230}, "gruneisen_parameter_by_third_of_the_modes": {"lowest": 1.3, "middle": 1.9, "highest": 1.3}, "part_of_mean_expansion_by_third_of_the_modes_1e-6_per_K": {"lowest": 3.9, "middle": 5.3, "highest": 3.6}, "thermal_pressure_at_300_K_MPa_per_K": 3.4, "zero_point_swelling_percent_of_volume": 0.51, "volume_at_300_K_Å3_per_atom": 17.21, "density_at_300_K_g_per_cm3": 6.97, "static_bulk_modulus_GPa": 91, "bulk_modulus_at_0_K_GPa": 89, "bulk_modulus_at_300_K_GPa": 87, "heat_capacity_at_constant_pressure_at_300_K_J_per_K_mol_atoms": 24.0, "specific_heat_at_300_K_J_per_g_K": 0.332, "electrons_part_of_heat_capacity_J_per_K_mol_atoms": 0.2, "calculated_wavevectors": [{"at": "M", "modes_as_cm-1_and_gruneisen_parameter": [[108, 1.1], [108, 1.1], [108, 1.1], [108, 1.1], [116, 1.9], [116, 1.9], [116, 1.9], [116, 1.9], [145, 1.0], [145, 1.0], [145, 1.0], [145, 1.0], [153, 1.9], [153, 1.9], [153, 1.9], [153, 1.9], [170, 1.42], [170, 1.42], [170, 1.42], [170, 1.42], [206, 2.23], [206, 2.23], [206, 2.23], [206, 2.23], [222, 1.97], [222, 1.97], [222, 1.97], [222, 1.97], [228, 1.77], [228, 1.77], [228, 1.77], [228, 1.77], [240, 0.23], [240, 0.23], [240, 0.23], [240, 0.23]]}]}, "measured": ["Measured: density 7.12 g/cm³ (trogtalite, calculated from X-ray cell).", "Measured: density 7.1618 g/cm³ (300 K).", "Measured: heat capacity 75.6 J/(mol K) (298.15 K, extrapolated from heat capacity measurements).", "Measured: heat capacity 75.6 J/(mol K) (298 K, slightly extrapolated from data up to 282 K, read from graph).", "Measured: volume 16.76 Å³/atom (diffraction)."], "structure": {"cell": {"a": 5.886}, "sites": [["Co", "4a", 0, 0, 0], ["Se", "8c", 0.381, 0.381, 0.381]], "relaxed_in": "r²SCAN", "starting_structure": "a measured one from the Crystallography Open Database"}, "ground_state": {"method": "r²SCAN", "program": "dft", "energy_above_hull_meV_per_atom": 10, "magnetic_order": "ferromagnetic"}, "notes_on_the_results": {"notes": ["The wavevectors were chosen by the learned potential PET-OMat, which gives 12.2 × 10⁻⁶/K for the mean coefficient at 300 K, on a structure that the potential relaxed and DFT didn't. In our tests such a set typically missed a denser one's mean coefficient by 1%, and one time in ten by 4%.", "No mode at these wavevectors has a negative Grüneisen parameter.", "In DFT the crystal has no imaginary mode at the wavevectors that were calculated for these numbers, near the volume that zero-point motion gives it. The electrons are smeared by 0.25 eV, which can hide an instability that comes from states near the Fermi level. The crystal is stable throughout the zone in the learned potential PET-OMat, on a structure that the potential relaxed and DFT didn't.", "A separate calculation of its harmonic spectrum, by frozen waves, found no imaginary mode at its own wavevectors.", "The remaining notes are on the crystal's structure and ground state.", "The crystal lies 10 meV per atom above another structure of this formula, one from the Materials Project in space group Pnnm.", "The Co ions lie on a symmetry axis and, by a rough count from the net moment, may have their d level partly filled, and no run started from a Jahn–Teller distortion that alternates from ion to ion. So r²SCAN could have missed a gap that needs such a distortion, or an order of the orbitals or charges."]}, "run_times": {"this_property": ["The learned potential PET-OMat, relaxation, and quasi-harmonic phonons in supercells (12-atom unit cell): 63 s on 4 vCPUs (AMD EPYC).", "r²SCAN single point, 6 runs (12 atoms, 432 k-points, spin-polarised): 74 to 86 s each on 4 vCPUs (Intel Xeon), summing to 7.8 min.", "r²SCAN single point, 12 runs (spin-polarised): from 22 s (12 atoms, 432 k-points) to 2.6 min (24 atoms, 64 k-points) on 16 vCPUs (Intel Xeon), summing to 20 min.", "Together these used 5.8 vCPU-hours."]}}